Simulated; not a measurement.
{"formula": "Bi3InS6", "space_group": "R3m", "property": "Raman spectrum", "method": {"name": "harmonic modes at Γ, from force constants by displacements in r²SCAN+rVV10, and Born charges and Raman tensors by perturbation theory in r²SCAN, with Placzek's formula for a powder's areas at 532 nm and 300 K, off resonance", "program": "The DFT code, with our own scripts for the modes, their symmetries and their areas", "known_error": "In our tests on 40 insulators, half of 110 measured Raman lines were met within 1.4%, and nine in ten within 7%; the line of largest area was the one that is measured strongest in 8 of 10 crystals (whose spectra we took from memory), and no efficiency was set against a measured one."}, "notes": ["Strongest means of largest area. Widths aren't calculated, and a narrow line may stand taller.", "Only a few kinds of bond are examined in naming a mode's motion, so it may also stretch others.", "Polar modes are given at their transverse frequencies, with only the Raman area that is scattered within about 15 cm⁻¹ of those. Their longitudinal and oblique waves scatter at other frequencies, and are left out of the lines, the total and the shares.", "The vibrations are calculated without spin–orbit coupling, which can shift them with such heavy atoms.", "The remaining notes are on the crystal's structure and ground state.", "The ground state's two gaps alone don't show whether spin–orbit coupling has inverted the bands.", "Without spin–orbit coupling, the gap in r²SCAN+rVV10 of a compound of Pb, Bi or Po can be far wider than the real one, as it is in PbTe and Bi₂Te₃.", "With spin–orbit coupling a gap in r²SCAN+rVV10 is usually too narrow, unless the bands are inverted, so it needn't be nearer the real one than the gap without."], "caution": "Some of these results are doubtful; see the notes after them.", "values": {"lines_allowed_by_symmetry": 18, "strongest_line_cm-1": 277, "strongest_line_percent_of_area": 46, "strongest_line_efficiency_1e-9_per_cm_per_sr": 12000, "total_efficiency_1e-9_per_cm_per_sr": 27000, "lines": [{"frequency_cm-1": 17, "symmetry": "E", "area_percent_of_strongest": null, "kinetic_energy_and_motion": "Bi 70%, S 17%"}, {"frequency_cm-1": 29, "symmetry": "A1", "area_percent_of_strongest": null, "kinetic_energy_and_motion": "Bi 66%, S 20%"}, {"frequency_cm-1": 41, "symmetry": "E", "area_percent_of_strongest": null, "kinetic_energy_and_motion": "Bi 58%, In 29%"}, {"frequency_cm-1": 43, "symmetry": "E", "area_percent_of_strongest": null, "kinetic_energy_and_motion": "Bi 64%, In 25%"}, {"frequency_cm-1": 82, "symmetry": "A1", "area_percent_of_strongest": 11, "kinetic_energy_and_motion": "Bi 82%"}, {"frequency_cm-1": 93, "symmetry": "A1", "area_percent_of_strongest": 37, "kinetic_energy_and_motion": "In 43%, Bi 37%, S 20%"}, {"frequency_cm-1": 101, "symmetry": "E", "area_percent_of_strongest": 3, "kinetic_energy_and_motion": "S 84%; stretches Bi–S"}, {"frequency_cm-1": 122, "symmetry": "E", "area_percent_of_strongest": "<1", "kinetic_energy_and_motion": "S 85%; stretches Bi–S"}, {"frequency_cm-1": 207, "symmetry": "E", "area_percent_of_strongest": 31, "kinetic_energy_and_motion": "S 93%; stretches Bi–S"}, {"frequency_cm-1": 220, "symmetry": "E", "area_percent_of_strongest": 11, "kinetic_energy_and_motion": "S 97%; stretches Bi–S"}, {"frequency_cm-1": 223, "symmetry": "E", "area_percent_of_strongest": 6, "kinetic_energy_and_motion": "S 98%; stretches Bi–S"}, {"frequency_cm-1": 233, "symmetry": "A1", "area_percent_of_strongest": 1, "kinetic_energy_and_motion": "S 80%; stretches Bi–S"}, {"frequency_cm-1": 242, "symmetry": "E", "area_percent_of_strongest": 2, "kinetic_energy_and_motion": "S 82%, In 18%; stretches In–S"}, {"frequency_cm-1": 263, "symmetry": "A1", "area_percent_of_strongest": 1, "kinetic_energy_and_motion": "S 97%; stretches Bi–S"}, {"frequency_cm-1": 266, "symmetry": "A1", "area_percent_of_strongest": 4, "kinetic_energy_and_motion": "S 96%; stretches Bi–S"}, {"frequency_cm-1": 271, "symmetry": "A1", "area_percent_of_strongest": 10, "kinetic_energy_and_motion": "S 83%"}, {"frequency_cm-1": 275, "symmetry": "A1", "area_percent_of_strongest": 2, "kinetic_energy_and_motion": "S 84%; stretches Bi–S"}, {"frequency_cm-1": 277, "symmetry": "A1", "area_percent_of_strongest": 100, "kinetic_energy_and_motion": "S 86%; stretches Bi–S"}], "optical_modes_by_where_symmetry_allows_them": {"Raman and infrared": "9A1 + 9E"}, "mean_electronic_permittivity": 10.45}, "structure": {"cell": {"a": 3.96, "c": 55.661}, "sites": [["Bi", "3a", 0, 0, 0], ["Bi", "3a", 0, 0, 0.1031], ["Bi", "3a", 0, 0, 0.5041], ["In", "3a", 0, 0, 0.6022], ["S", "3a", 0, 0, 0.197], ["S", "3a", 0, 0, 0.2993], ["S", "3a", 0, 0, 0.41], ["S", "3a", 0, 0, 0.6927], ["S", "3a", 0, 0, 0.8034], ["S", "3a", 0, 0, 0.915]], "relaxed_in": "r²SCAN+rVV10", "starting_structure": "a calculated one, made by putting other elements into a structure from the Materials Project or the Crystallography Open Database and relaxing it with the learned potential PET-OMat"}, "ground_state": {"method": "r²SCAN+rVV10", "program": "dft", "energy_above_hull_meV_per_atom": 42, "magnetic_order": "none"}, "notes_on_the_results": {"notes": ["Its lines under 50 cm⁻¹ aren't counted among the strongest, in the shares or in the efficiencies. They lie close to the laser's own line, and their areas go nearly as the inverse square of an unsure frequency. As calculated, and in percent of the strongest line above 50 cm⁻¹, those areas are under 1 at 17, 3 at 29, 6 at 41 and 29 at 43 cm⁻¹.", "In the vibration at 277 cm⁻¹, with the largest move of an atom taken as 0.1 Å, the first-order changes of length include 0.00 to +0.02 Å for In–S (2.56 to 2.85 Å long, and changing most at 2.56) and −0.02 to +0.06 Å for Bi–S (2.71 to 2.97 Å long, and changing most at 2.72).", "For the three strongest lines above 50 cm⁻¹, the sites with at least 15% of the kinetic energy are: S3 (34%) and S1 (34%) in the A1 line at 277 cm⁻¹; In (43%) and Bi1 (31%) in the A1 line at 93 cm⁻¹; S3 (46%) and S1 (45%) in the E line at 207 cm⁻¹. An element's sites are numbered in the structure's order.", "With a least direct gap of only 1.16 eV in r²SCAN+rVV10, the Raman strengths are rough, and in our test a gap of 1.2 eV gave ZnO the wrong strongest line. They grow fast as a gap narrows, so any error in the gap shows in them, and a laser of 2.33 eV that is near the real gap, or above it, gives other strengths, by resonance.", "The lowest frequency is too near zero to tell whether the crystal would distort, since for such a vibration a real one under 20 cm⁻¹ can't be told from an imaginary one.", "A separate calculation of its harmonic spectrum, by frozen waves, found no imaginary mode at its own wavevectors.", "The remaining notes are on the crystal's structure and ground state.", "The crystal's relaxation moved far from the starting structure."]}, "run_times": {"this_property": ["r²SCAN+rVV10 finite-difference Γ-point phonons with their ground state (10 atoms, 121 k-points): 2.0 min on 16 vCPUs (AMD EPYC).", "r²SCAN DFPT permittivity and Born charges with their ground state (10 atoms, 121 k-points, further k-points of its own for the field's response): 49 s on 16 vCPUs (AMD EPYC).", "r²SCAN DFPT Raman tensors and χ⁽²⁾ with their ground state (10 atoms, 49 k-points, 392-point k-mesh for the density and further k-points of its own for the field's response): 9.4 min on 16 vCPUs (AMD EPYC).", "Together these used 3.3 vCPU-hours."]}}